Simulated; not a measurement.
{"formula": "GeSiSe3", "space_group": "C2/m", "property": "point defect", "of": {"defect": "P on Si's site"}, "method": {"name": "r²SCAN+rVV10 supercell at one k-point, searched from several starting structures in PBEsol, corrected for its size, and set against HSE06's band edges", "program": "VASP 6.6.1, with our DFT code for the band edges and the permittivity, and pydefect 0.10.1 for the correction"}, "notes": ["Charges from +1 to −1 were calculated, in a supercell of 50 atoms whose images lie 10.9 Å apart. There, at one mean-value k-point, away from Γ, VASP relaxed eleven defect structures with PBEsol, and then, with r²SCAN+rVV10, the best at each charge that the defect held. A relaxation stops, often at its first step in the second functional, once it is predicted to gain under 4 meV more in the first or 8 meV in the second, and that gain is counted. One that runs out of steps may have up to 50 meV left. The size correction (after Kumagai and Oba) uses a static permittivity of 7.3 to 11.8 by axis.", "Only the nearest neighbours are listed, so longer bonds may be left out."], "caution": "Some of these results are doubtful; see the notes after them.", "values": {"host_band_gap_eV": 1.54, "stable_charges": [1, -1], "transition_levels": [{"charges": "+1/-1", "above_valence_band_eV": 0.58, "below_conduction_band_eV": 0.97}], "formation_energy_with_fermi_level_at_valence_band_top_eV": {"+1": 0.75, "0": 1.44, "-1": 1.91}, "formation_energy_with_fermi_level_in_mid_gap_eV": 1.13, "growth_for_these_energies": {"favours_the_defect": "most", "chemical_potentials_from_elements_at_0_K_eV": {"P": -0.03, "Si": -0.68}, "in_equilibrium_with": ["the phases into which the crystal would decompose, in its place", "solid GeSe from Alexandria", "solid SiSe₂ (structure by analogy)", "solid GeSe₂ from the Materials Project", "solid GePSe (structure by analogy)"]}, "capture_of_a_carrier": {"charge_before": 1, "captures": "electron", "zero_phonon_line_eV": 0.86, "relaxation_energy_eV": 0.57, "mean_phonon_energy_meV": 23, "huang_rhys_factor": 24.6, "classical_barrier_to_nonradiative_capture_eV": 0.03, "emission_peak_if_radiative_eV": null, "emission_width_at_300_K_eV": null}}, "structure": {"cell": {"a": 11.943, "b": 3.627, "c": 11.646, "beta": 91.08}, "sites": [["Ge", "4i", 0.101, 0, 0.1245], ["Si", "4i", 0.3911, 0, 0.296], ["Se", "4i", 0.1478, 0, 0.5868], ["Se", "4i", 0.312, 0, 0.1205], ["Se", "4i", 0.4155, 0, 0.7193]], "relaxed_in": "r²SCAN+rVV10", "starting_structure": "a calculated one from the Alexandria database"}, "ground_state": {"method": "r²SCAN+rVV10", "program": "our DFT code", "energy_above_hull_meV_per_atom": 63, "magnetic_order": "none"}, "notes_on_the_results": {"notes": ["Aligned by the mean electrostatic potential, HSE06's valence-band top lies 0.28 eV below r²SCAN+rVV10's, and its conduction-band bottom 0.21 eV above r²SCAN+rVV10's, whose gap is 1.05 eV with the supercell's settings. Unless it is said below, a deep level stays put while those edges move, so its depth changes by that edge's shift.", "The level (+1/−1) takes more than one electron at once (negative U), and there the charge 0 lies 0.11 eV higher.", "At a charge of +1, it has 4 Se at 2.18 to 2.28 Å, where Si had 4 Se at 2.24 to 2.32 Å. At a charge of −1, it has 3 Se at 2.35 to 2.38 Å, where Si had 4 Se at 2.24 to 2.32 Å (of which 1 Se is now 2.97 Å away), and lies 0.3 Å off the site, and one Ge atom has moved 1.3 Å off its site.", "These energies put the crystal 63 meV per atom above its competing phases of other formulas, so it is taken as level with them, which narrows the chemical potentials' range or fixes them.", "At a charge of +1 the defect can capture an electron from the conduction-band bottom, which frees 0.86 eV. The atoms then move, by 6.0 amu^½ Å in mass-weighted distance, and give 0.57 eV to phonons, so the emission peaks at 0.28 eV. Of that relaxation, 0.06 eV is the correction for the cell's size, mostly for the ions' polarisation beyond it. The motion and its forces are only those within the cell. By the forces that set off that motion, the phonons' mean energy is 23 meV, and so the Huang–Rhys factor is 25. That makes the band 0.27 eV wide at half its height in the cold, and 0.42 eV at 300 K. The two states' parabolas cross 0.03 eV up, which is the classical barrier to capture without light. Any error in HSE06's gap passes into these energies. This capture is at the level (+1/0), 0.68 eV above the valence-band top and 0.86 eV below the conduction-band bottom. That isn't among the levels above, since the state at a charge of 0 misses being stable by 0.11 eV where it comes nearest. In that state, with one unpaired electron and 73% of the atoms' spin on two Se and one P, it has 4 Se at 2.22 to 2.60 Å, where Si had 4 Se at 2.24 to 2.32 Å. Stiff modes rule the phonons' mean energy, so the Huang–Rhys factor is a lower bound. By these energies so much of what the capture frees goes to phonons that it would hardly give light, so its peak and width are only for information. In our tests in GaN, this method's emission peaks were 0.15 to 0.9 eV too low.", "No growth is in equilibrium with so unstable a crystal. Its own atoms' chemical potentials are on average 0.06 eV higher than those that are used, and one element's may be many times that, which would shift the formation energies, but not the levels.", "The remaining notes are on the crystal's structure and ground state.", "At its size, the gap in r²SCAN+rVV10 is typically 20 to 40% too narrow, by our tests, and can be under half the real one."], "on_the_method": {"known_error": "Twenty donors' levels were 0.15 eV from measured ones on average, but the seven deeper than 0.1 eV were 0.4 off and the worst 1.4; formation energies were 0.5 eV off for Schottky and Frenkel pairs, nearly all in halides, and a like calculation of neutral oxygen vacancies was 0.8 eV off."}}, "run_times": {"this_property": ["Our DFT code, r²SCAN single point, 2 runs (10 atoms): 9 s (48 k-points) and 18 s (160 k-points) on 4 vCPUs (Intel Xeon 6975P-C).", "Our DFT code, r²SCAN single point with band energies, 3 runs (10 atoms, 48 k-points): from 9 s (bands at 10 k-points) to 17 s (bands at 31 k-points) on 4 vCPUs (Intel Xeon), summing to 42 s.", "Our DFT code, HSE06 single point with band energies (10 atoms, 96 k-points, bands at 2 k-points): 35 min on 16 vCPUs (AMD EPYC).", "Our DFT code, r²SCAN single point with band energies (10 atoms, 96 k-points, bands at 4 k-points): 15 s on 4 vCPUs (AMD EPYC).", "Our DFT code, r²SCAN DFPT Γ-point phonons, permittivity and Born charges with their ground state (10 atoms, 96 k-points, 324-point k-mesh for the density and further k-points of its own for the field's response): 1.9 min on 16 vCPUs (AMD EPYC).", "pydefect, finite-size charge corrections, 11 runs: 2 to 3 s each on 4 vCPUs (AMD EPYC), summing to 27 s.", "Its runs, timed or not, include those on the perfect crystal, and any on an element, but not those behind its hull of competing phases."]}}